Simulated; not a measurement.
{"formula": "LiSrRuF6", "space_group": "P312", "property": "electric field gradients and quadrupole couplings", "method": {"name": "r²SCAN", "program": "dft", "known_error": "In our tests on 74 crystals, none a known magnet or with a U, 83 quadrupole couplings lay typically 10% from the measured ones, but small ones can be far off, and in four salts with nearly degenerate d orbitals Fe's Mössbauer splittings were mostly 1.6 to 3 times too large."}, "notes": ["The gradients are for atoms at rest. Vzz is the tensor's principal value of largest size. A coupling is the size of eQVzz/h, for the isotope's tabulated quadrupole moment Q (Stone, IAEA, INDC(NDS)-0833, 2021).", "The gradients are those of the magnetic state, whose order, uneven filling of the orbitals or slight distortion can give a site a gradient or an asymmetry that the structure's symmetry forbids. Where it makes a site's atoms differ, the largest is given. An NQR line leaves out the hyperfine field of that order, which would split it.", "The remaining notes are on the crystal's structure and ground state.", "r²SCAN can choose the wrong magnetic order, or give one to a crystal that really has none."], "caution": "The crystal's structure or ground state is in some doubt; see the notes after the results.", "structure": {"cell": {"a": 5.264, "c": 5.258}, "sites": [["Li", "1a", 0, 0, 0], ["Sr", "1d", "1/3", "2/3", 0.5], ["Ru", "1e", "2/3", "1/3", 0], ["F", "6l", 0.3395, 0.0272, 0.7898]], "relaxed_in": "r²SCAN", "starting_structure": "a calculated one from the Alexandria database"}, "values": {"sites": {"Li": {"Vzz_1e21_V_per_m2": -0.01, "asymmetry": 0.0, "Vzz_axis": "along c", "isotope": "7Li", "quadrupole_coupling_size_MHz": 0.0099, "highest_NQR_line_MHz": 0.005}, "Sr": {"Vzz_1e21_V_per_m2": -4.9, "asymmetry": 0.0, "isotope": "87Sr", "quadrupole_coupling_size_MHz": 36.2, "highest_NQR_line_MHz": 6.03}, "Ru": {"Vzz_1e21_V_per_m2": 20.0, "asymmetry": 0.0, "isotope": "101Ru", "quadrupole_coupling_size_MHz": 222, "highest_NQR_line_MHz": 66.6}, "F": {"Vzz_1e21_V_per_m2": 10.9, "asymmetry": 0.29}}}, "ground_state": {"method": "r²SCAN", "program": "dft", "energy_above_hull_meV_per_atom": 43, "magnetic_order": "ferromagnetic", "kind_of_order_is_decided_in_this_method": false}, "notes_on_the_results": {"notes": ["The remaining notes are on the crystal's structure and ground state.", "The magnetic order is undecided, since the lowest states are too close to rank with confidence.", "Without a U, the gap in r²SCAN of a compound with moments on an open d shell can be several times too narrow.", "The ground state leaves out spin–orbit coupling, which is strong on Ru, and can change or remove the moments, and with them the order and any gap."]}, "run_times": {"this_property": ["r²SCAN single point with electric field gradients (9 atoms, 384 k-points, spin-polarised): 77 s on 4 vCPUs (Intel Xeon)."]}}